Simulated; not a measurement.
{"formula": "La3BeSbS7", "space_group": "P6_3", "property": "effective masses", "method": {"name": "r²SCAN without spin–orbit coupling or phonons, as the bare bands' conductivity masses, averaged over each edge's carriers at 300 K", "program": "The DFT code and BoltzTraP2 26.3.1", "known_error": "In our tests against HSE06 with spin–orbit coupling, r²SCAN's mean masses were 8% off for the electrons of 12 semiconductors and 13% off for the holes of nine, which were mostly too light."}, "notes": ["A carrier's mass is the harmonic mean over directions.", "The distance to the next band is the least at one k-point, among the states within 0.1 eV of the edge.", "The remaining notes are on the crystal's structure and ground state.", "The gap in r²SCAN is typically 20 to 30% too narrow, by our tests."], "values": {"electron_mass_mₑ": 2.3, "electron_masses_by_direction_mₑ": {"in the ab plane": 2.7, "along c": 1.8}, "electron_density_of_states_mass_mₑ": 2.6, "effective_density_of_conduction_states_at_300_K_per_cm3": 1e+20, "conduction_bottom_at": "K", "distance_to_the_next_conduction_band_eV": 0.31, "hole_mass_mₑ": 1.8, "hole_masses_by_direction_mₑ": {"in the ab plane": 4.4, "along c": 0.8}, "hole_density_of_states_mass_mₑ": 3.1, "effective_density_of_valence_states_at_300_K_per_cm3": 1.4e+20, "valence_top_at": "K", "distance_to_the_next_valence_band_eV": 0.66}, "structure": {"cell": {"a": 10.232, "c": 6.36}, "sites": [["La", "6c", 0.143, 0.3977, 0], ["Be", "2b", "1/3", "2/3", 0.4124], ["Sb", "2a", 0, 0, 0.2383], ["S", "2b", "1/3", "2/3", 0.7576], ["S", "6c", 0.0973, 0.2521, 0.5632], ["S", "6c", 0.1142, 0.5917, 0.2822]], "relaxed_in": "r²SCAN", "starting_structure": "a calculated one from the Materials Project"}, "ground_state": {"method": "r²SCAN", "program": "dft", "energy_above_hull_meV_per_atom": 96, "magnetic_order": "none"}, "run_times": {"this_property": ["r²SCAN single point with band energies, 5 runs (24 atoms, 36 k-points): from 20 s (bands at 16 k-points) to 1.9 min (bands at 320 k-points) on 16 vCPUs (AMD EPYC), summing to 6.3 min.", "BoltzTraP2, band interpolation and Boltzmann transport (24 atoms, 6 bands, 155 irreducible k-points): 3 s on 4 vCPUs (AMD EPYC).", "Together these used 1.7 vCPU-hours."]}}